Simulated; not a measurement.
{"formula": "BaCa4Co2N4", "space_group": "P4/ncc", "property": "magnetic ground state among collinear orders", "method": {"name": "r²SCAN", "program": "dft", "known_error": "On insulators without a U in our tests, it told rightly whether a magnet has a net moment or is an antiferromagnet in 124 of 135, missed measured ordered moments by 0.4 μB on average, and gave an order to 9 of 22 that really have none. Its competing phases and elements may have used one too. Put on one zero, their energies agreed within 0.13 meV per atom in nine of ten, but about one magnetic run in fifty ended in another state."}, "notes": ["The moments are spins alone, and a site's is that within a sphere whose radius is about 0.4 of its atom's shortest bond."], "caution": "Some of these results are doubtful; see the notes after them.", "structure": {"origin_choice": 2, "cell": {"a": 8.317, "c": 12.102}, "sites": [["Ba", "4c", 0.25, 0.25, 0.156], ["Ca", "16g", 0.0844, 0.6302, 0.0944], ["Co", "8f", 0.0931, 0.9069, 0.25], ["N", "16g", 0.069, 0.6257, 0.8951]], "relaxed_in": "r²SCAN", "starting_structure": "a measured one from the Crystallography Open Database"}, "values": {"magnetic_order": "antiferromagnetic", "kind_of_order_is_decided_in_this_method": true, "net_moment_μB_per_formula_unit": 0.0, "site_moments_μB": {"Co": [1.57, -1.57], "N": [0.12, -0.12]}, "list_of_orders": [{"order": "the ground state's order (spins opposed in all of the Co–Co pairs at 3.68 Å, half at 4.44 Å, none at 6.28 Å and all at 6.44 Å)", "energy_meV_per_magnetic_atom": -14.5}, {"order": "spins opposed in none of the Co–Co pairs at 3.68 Å, all at 4.44 Å, none at 6.28 Å and none at 6.44 Å", "energy_meV_per_magnetic_atom": -13.6}, {"order": "spins opposed in none of the Co–Co pairs at 3.68 Å, all at 4.44 Å, none at 6.28 Å and half at 6.44 Å", "energy_meV_per_magnetic_atom": -13.6}, {"order": "spins opposed in all of the Co–Co pairs at 3.68 Å, half at 4.44 Å, all at 6.28 Å and all at 6.44 Å", "energy_meV_per_magnetic_atom": -13.5}, {"order": "parallel spins", "energy_meV_per_magnetic_atom": 0}]}, "ground_state": {"method": "r²SCAN", "program": "dft", "energy_above_hull_meV_per_atom": 0}, "notes_on_the_results": {"notes": ["By their coarse meshes of k-points, the list's energies can be several meV off.", "Spins are opposed in all of the Co–Co pairs at 3.69 Å and in half at 4.44 Å.", "This is the lowest state found from 29 collinear starts. The list's distances and energies, per Co, are from rougher runs with fewer k-points, on the structure relaxed from parallel spins. With the two compared states relaxed and with the full k-points, this state lies 14.8 meV per Co below parallel spins. The list leaves out further states, from −13.4 up.", "Without a U, the gap in r²SCAN of a compound with moments on an open d shell can be several times too narrow."]}}